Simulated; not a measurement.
{"formula": "Ca2MnIrO6", "space_group": "C2/m", "property": "orbital make-up of the electronic states", "method": {"name": "r²SCAN+U (U = 1.7 eV on Mn), with Löwdin's projections of the states", "program": "our DFT code", "known_error": "In our tests on eleven compounds of Cr to Ni, VASP's U, which acts on other orbitals than our DFT code's, gave the d states 1 to 9 points more of the valence edge, in one made the lowest empty state another band's, and moved the d states' centre up by up to 0.4 eV and the anion's p down by up to 0.6 in the five where those were compared, while another choice of orbitals often changes a share by 10 to 60% of itself."}, "notes": ["Our DFT code projects the states on free atoms' orbitals, made orthogonal by Löwdin's method, and our own script averages over energy, so counts and shares are approximate.", "A shell's centre is the mean energy of the middle 80% of its filled states, over all its element's atoms, and its marks are the means around their 10% and 90% points. Its count includes its share of the bonds, so a formally empty shell has one too.", "What a shell has below the lowest energy that is counted, as in the 2s bands of N, O and F, is left out, so its count can be short.", "Energies are from the Fermi level, and states are counted down to −12 eV. A shell may have gaps between its marks, so its centre is a mean and needn't be a level. Weight in a distant band can pull a mark far out, and the centre too.", "The U lowers the filled states of the shell that it acts on and raises the empty ones, so these figures depend on its size.", "Densities of states are of both spins, and are converged to about 5%, except beside narrow peaks and in dips. Those at the Fermi level are averaged over about 0.1 eV, so beside a steep edge they take in its tail.", "The rest of the states lies in shells that aren't named, such as most elements' outer s, or in no orbital, as between the atoms. Most metals' empty p shells aren't projected on, so their neighbours' counts and shares take in part of that weight.", "The empty d shell of Ca is projected on for the shares, and not for the counts.", "The d shell of Ca is wide enough to take in part of the neighbours' states, so its weight at the Fermi level can be too high.", "These states are calculated without spin–orbit coupling, which would split Ir 5d.", "The remaining notes are on the crystal's structure and ground state.", "The magnetic orders were compared without spin–orbit coupling, which is strong on Ir, and can change which is lowest.", "r²SCAN+U can choose the wrong magnetic order, or give one to a crystal that really has none."], "caution": "The crystal's structure or ground state is in some doubt; see the notes after the results.", "structure": {"cell": {"a": 9.348, "b": 5.366, "c": 5.451, "beta": 125.35}, "sites": [["Ca", "4i", 0.2499, 0, 0.7374], ["Mn", "2a", 0, 0, 0], ["Ir", "2d", 0, 0.5, 0.5], ["O", "4i", 0.2436, 0, 0.1466], ["O", "8j", 0.0555, 0.2479, 0.3063]], "relaxed_in": "r²SCAN+U (U = 1.7 eV on Mn)", "starting_structure": "a calculated one from the Alexandria database"}, "values": {"filled_shells": {"Mn 3d": {"electrons_per_atom": 4.9, "centre_eV": -4.83, "lower_mark_eV": -7.0, "upper_mark_eV": -1.8}, "Ir 5d": {"electrons_per_atom": 6.5, "centre_eV": -4.35, "lower_mark_eV": -7.3, "upper_mark_eV": -0.5}, "O 2p": {"electrons_per_atom": 5.1, "centre_eV": -4.1, "lower_mark_eV": -7.0, "upper_mark_eV": -1.8}}, "states_at_the_fermi_level_per_eV_per_atom": 0.13, "mean_states_per_eV_per_atom_in_ranges_from_the_fermi_level": {"−1.5 to 0 eV": 0.32, "−0.3 to 0 eV": 0.26, "0 to 0.3 eV": 0.23, "0 to 1.5 eV": 0.2}, "shares_at_the_fermi_level_percent": {"Ir 5d": 54, "O 2p": 38, "Mn 3d": 3, "Ca 3d": 3, "the rest": 3}, "states_at_the_fermi_level_per_eV_per_atom_of_its_element": {"Ca 3d": 0.017, "Mn 3d": 0.044, "Ir 5d": 0.7, "O 2p": 0.081}}, "ground_state": {"method": "r²SCAN+U", "program": "our DFT code", "energy_above_hull_meV_per_atom": 56, "magnetic_order": "ferrimagnetic"}, "notes_on_the_results": {"notes": ["Within 1.5 eV of the Fermi level the density of states, per eV and atom and averaged over about 0.1 eV, is highest (0.50) at −0.65 eV. It stays above half of that from −1.23 to −0.12 eV. Unaveraged, it is under 0.002, as in a gap or a very light band, from about +1.12 to +1.32 eV.", "The remaining notes are on the crystal's structure and ground state.", "The crystal's relaxation began in space group P-1 with 10 atoms in the primitive cell, and ended within 0.03 Å of the higher symmetry of space group C2/m.", "Another structure of this formula, one from the Materials Project in space group P2_1/c, lies 27 meV per atom below the crystal.", "The electrons with a U may settle in several states, and this is the lowest that a search found in this cell.", "The crystal comes out as a metal with its U, which suits insulators: a U favours moments, and an order of charges or orbitals that would open a gap can be missed."]}, "run_times": {"this_property": ["Our DFT code, r²SCAN+U single point with density of states, 2 runs (10 atoms, 8×8×8 k-mesh, 15×15×15 k-mesh for the density of states, spin-polarised): 4.0 to 6.5 min each on 16 vCPUs (Intel Xeon).", "Of these, the runs added for the analysis of the shells (methods run: r²SCAN+U) used 63 vCPU-minutes.", "Of these, the runs added for the analysis of the Fermi level (methods run: r²SCAN+U) used 1.7 vCPU-hours.", "A calculation may also rest on runs that weren't added for it."]}}